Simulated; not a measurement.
{"formula": "Na3VF6", "space_group": "P2_1/c", "property": "infrared spectrum", "method": {"name": "r²SCAN+U (U = 1 eV on V), from the harmonic vibrations at Γ and the Born charges, with those charges from Berry phases, and with the electronic permittivity in HSE06", "program": "dft", "known_error": "In our tests of r²SCAN on 200 measured infrared and Raman lines of 41 crystals, half of the frequencies were within 1.6% and nine in ten within 7%, soft ones worst, but no intensity was compared with a measurement; none of those tests was on a magnet."}, "notes": ["In our tests HSE06's electronic permittivity was 5% below the measured one in MnO, and 7 to 25% below PBEsol+U's in four oxides.", "By symmetry, the optical modes are 12Ag + 12Bg, seen in Raman spectra alone; and 17Au + 16Bu, seen in infrared spectra alone.", "Only a few kinds of bond are examined in naming a mode's motion, so it may also stretch others.", "The lines are at their harmonic, transverse frequencies. Stability away from Γ wasn't calculated. Intensities are areas, averaged over directions and for a mole of the formula as it's written. A relative one has the largest as 100, and is null where symmetry forbids the line. Brackets give the direction of the field that is absorbed. Only the main shares of the kinetic energy are given.", "The remaining notes are on the crystal's structure and ground state.", "In our tests on five chlorides and bromides, the gap in r²SCAN with a U was up to 1.5 eV too narrow. We have tested no fluoride, whose gap may be several eV too narrow.", "r²SCAN+U can choose the wrong magnetic order, or give one to a crystal that really has none."], "caution": "The crystal's structure or ground state is in some doubt; see the notes after the results.", "structure": {"cell": {"a": 5.454, "b": 5.729, "c": 9.534, "beta": 124.1}, "sites": [["Na", "2a", 0, 0, 0], ["Na", "4e", 0.2225, 0.0635, 0.7443], ["V", "2d", 0.5, 0, 0.5], ["F", "4e", 0.1553, 0.18, 0.4443], ["F", "4e", 0.2563, 0.7199, 0.4257], ["F", "4e", 0.3956, 0.0584, 0.2711]], "relaxed_in": "r²SCAN+U (U = 1 eV on V)", "starting_structure": "a calculated one from the Materials Project"}, "values": {"infrared_active_lines": 33, "strongest_line_cm-1": 494, "its_intensity_km_per_mol": 452, "total_intensity_km_per_mol": 2143, "highest_polar_longitudinal_frequency_cm-1": 611, "lines": [{"frequency_cm-1": 71, "symmetry": "Bu (⊥ b)", "relative_intensity": 13, "raman_active": false, "kinetic_energy": "F 58%, Na 22%, V 20%", "motion": "shifts VF₆ groups"}, {"frequency_cm-1": 75, "symmetry": "Au (∥ b)", "relative_intensity": 1, "raman_active": false, "kinetic_energy": "F 55%, V 25%, Na 20%", "motion": "shifts VF₆ groups"}, {"frequency_cm-1": 80, "symmetry": "Ag", "relative_intensity": null, "raman_active": true, "kinetic_energy": "F 65%, Na 35%", "motion": "turns VF₆ groups"}, {"frequency_cm-1": 84, "symmetry": "Bg", "relative_intensity": null, "raman_active": true, "kinetic_energy": "F 85%, Na 15%", "motion": "turns VF₆ groups"}, {"frequency_cm-1": 92, "symmetry": "Ag", "relative_intensity": null, "raman_active": true, "kinetic_energy": "F 89%", "motion": "turns VF₆ groups"}, {"frequency_cm-1": 122, "symmetry": "Au (∥ b)", "relative_intensity": 3, "raman_active": false, "kinetic_energy": "Na 76%, F 22%"}, {"frequency_cm-1": 124, "symmetry": "Au (∥ b)", "relative_intensity": 0, "raman_active": false, "kinetic_energy": "F 46%, V 30%, Na 24%", "motion": "shifts VF₆ groups"}, {"frequency_cm-1": 134, "symmetry": "Bg", "relative_intensity": null, "raman_active": true, "kinetic_energy": "F 75%, Na 25%", "motion": "turns VF₆ groups"}, {"frequency_cm-1": 140, "symmetry": "Bg", "relative_intensity": null, "raman_active": true, "kinetic_energy": "F 74%, Na 26%", "motion": "turns VF₆ groups"}, {"frequency_cm-1": 142, "symmetry": "Bu (⊥ b)", "relative_intensity": 15, "raman_active": false, "kinetic_energy": "Na 58%, F 25%, V 17%"}, {"frequency_cm-1": 149, "symmetry": "Ag", "relative_intensity": null, "raman_active": true, "kinetic_energy": "Na 82%, F 18%"}, {"frequency_cm-1": 149, "symmetry": "Au (∥ b)", "relative_intensity": 2, "raman_active": false, "kinetic_energy": "Na 70%, F 25%"}, {"frequency_cm-1": 151, "symmetry": "Bu (⊥ b)", "relative_intensity": 1, "raman_active": false, "kinetic_energy": "Na 68%, F 30%"}, {"frequency_cm-1": 163, "symmetry": "Bg", "relative_intensity": null, "raman_active": true, "kinetic_energy": "Na 66%, F 34%"}, {"frequency_cm-1": 164, "symmetry": "Ag", "relative_intensity": null, "raman_active": true, "kinetic_energy": "F 79%, Na 21%", "motion": "turns VF₆ groups"}, {"frequency_cm-1": 166, "symmetry": "Bu (⊥ b)", "relative_intensity": 21, "raman_active": false, "kinetic_energy": "Na 51%, F 46%"}, {"frequency_cm-1": 175, "symmetry": "Au (∥ b)", "relative_intensity": 6, "raman_active": false, "kinetic_energy": "F 50%, Na 44%"}, {"frequency_cm-1": 180, "symmetry": "Au (∥ b)", "relative_intensity": 0, "raman_active": false, "kinetic_energy": "F 83%, Na 15%", "motion": "bends VF₆ groups"}, {"frequency_cm-1": 198, "symmetry": "Ag", "relative_intensity": null, "raman_active": true, "kinetic_energy": "Na 58%, F 42%"}, {"frequency_cm-1": 199, "symmetry": "Au (∥ b)", "relative_intensity": 0, "raman_active": false, "kinetic_energy": "F 46%, Na 39%, V 15%", "motion": "bends VF₆ groups"}, {"frequency_cm-1": 199, "symmetry": "Bu (⊥ b)", "relative_intensity": 22, "raman_active": false, "kinetic_energy": "Na 67%, F 30%"}, {"frequency_cm-1": 199, "symmetry": "Bg", "relative_intensity": null, "raman_active": true, "kinetic_energy": "Na 53%, F 47%"}, {"frequency_cm-1": 207, "symmetry": "Bg", "relative_intensity": null, "raman_active": true, "kinetic_energy": "Na 81%, F 19%"}, {"frequency_cm-1": 209, "symmetry": "Ag", "relative_intensity": null, "raman_active": true, "kinetic_energy": "Na 69%, F 31%"}, {"frequency_cm-1": 211, "symmetry": "Au (∥ b)", "relative_intensity": 9, "raman_active": false, "kinetic_energy": "Na 56%, F 38%"}, {"frequency_cm-1": 219, "symmetry": "Bu (⊥ b)", "relative_intensity": 0, "raman_active": false, "kinetic_energy": "Na 50%, F 47%"}, {"frequency_cm-1": 231, "symmetry": "Bu (⊥ b)", "relative_intensity": 0, "raman_active": false, "kinetic_energy": "F 60%, Na 37%", "motion": "bends VF₆ groups"}, {"frequency_cm-1": 231, "symmetry": "Au (∥ b)", "relative_intensity": 0, "raman_active": false, "kinetic_energy": "F 53%, Na 43%"}, {"frequency_cm-1": 243, "symmetry": "Bu (⊥ b)", "relative_intensity": 12, "raman_active": false, "kinetic_energy": "Na 48%, F 45%"}, {"frequency_cm-1": 249, "symmetry": "Bu (⊥ b)", "relative_intensity": 14, "raman_active": false, "kinetic_energy": "F 48%, Na 43%"}, {"frequency_cm-1": 249, "symmetry": "Au (∥ b)", "relative_intensity": 7, "raman_active": false, "kinetic_energy": "Na 65%, F 33%"}, {"frequency_cm-1": 256, "symmetry": "Bg", "relative_intensity": null, "raman_active": true, "kinetic_energy": "F 87%", "motion": "bends VF₆ groups"}, {"frequency_cm-1": 257, "symmetry": "Ag", "relative_intensity": null, "raman_active": true, "kinetic_energy": "F 83%, Na 17%", "motion": "bends VF₆ groups"}, {"frequency_cm-1": 265, "symmetry": "Au (∥ b)", "relative_intensity": 20, "raman_active": false, "kinetic_energy": "Na 49%, F 48%"}, {"frequency_cm-1": 270, "symmetry": "Ag", "relative_intensity": null, "raman_active": true, "kinetic_energy": "F 97%", "motion": "bends VF₆ groups"}, {"frequency_cm-1": 274, "symmetry": "Bu (⊥ b)", "relative_intensity": 2, "raman_active": false, "kinetic_energy": "F 66%, Na 26%", "motion": "bends VF₆ groups"}, {"frequency_cm-1": 282, "symmetry": "Ag", "relative_intensity": null, "raman_active": true, "kinetic_energy": "F 99%", "motion": "bends VF₆ groups"}, {"frequency_cm-1": 287, "symmetry": "Au (∥ b)", "relative_intensity": 7, "raman_active": false, "kinetic_energy": "F 65%, V 25%", "motion": "bends VF₆ groups"}, {"frequency_cm-1": 290, "symmetry": "Bu (⊥ b)", "relative_intensity": 13, "raman_active": false, "kinetic_energy": "F 74%", "motion": "bends VF₆ groups"}, {"frequency_cm-1": 291, "symmetry": "Bg", "relative_intensity": null, "raman_active": true, "kinetic_energy": "F 98%", "motion": "bends VF₆ groups"}, {"frequency_cm-1": 294, "symmetry": "Bg", "relative_intensity": null, "raman_active": true, "kinetic_energy": "F 89%", "motion": "bends VF₆ groups"}, {"frequency_cm-1": 314, "symmetry": "Bu (⊥ b)", "relative_intensity": 6, "raman_active": false, "kinetic_energy": "F 56%, Na 28%, V 16%", "motion": "bends VF₆ groups"}, {"frequency_cm-1": 318, "symmetry": "Au (∥ b)", "relative_intensity": 2, "raman_active": false, "kinetic_energy": "F 69%, Na 25%", "motion": "bends VF₆ groups"}, {"frequency_cm-1": 327, "symmetry": "Bu (⊥ b)", "relative_intensity": 5, "raman_active": false, "kinetic_energy": "F 48%, Na 31%, V 21%", "motion": "bends VF₆ groups"}, {"frequency_cm-1": 336, "symmetry": "Au (∥ b)", "relative_intensity": 0, "raman_active": false, "kinetic_energy": "F 55%, Na 31%", "motion": "bends VF₆ groups"}, {"frequency_cm-1": 341, "symmetry": "Ag", "relative_intensity": null, "raman_active": true, "kinetic_energy": "F 97%", "motion": "stretches V–F antisymmetrically"}, {"frequency_cm-1": 355, "symmetry": "Ag", "relative_intensity": null, "raman_active": true, "kinetic_energy": "F 100%", "motion": "stretches V–F antisymmetrically"}, {"frequency_cm-1": 370, "symmetry": "Bg", "relative_intensity": null, "raman_active": true, "kinetic_energy": "F 98%", "motion": "stretches V–F antisymmetrically"}, {"frequency_cm-1": 423, "symmetry": "Bg", "relative_intensity": null, "raman_active": true, "kinetic_energy": "F 94%", "motion": "stretches V–F antisymmetrically"}, {"frequency_cm-1": 481, "symmetry": "Bu (⊥ b)", "relative_intensity": 75, "raman_active": false, "kinetic_energy": "F 59%, V 41%", "motion": "stretches V–F antisymmetrically"}, {"frequency_cm-1": 494, "symmetry": "Au (∥ b)", "relative_intensity": 100, "raman_active": false, "kinetic_energy": "F 58%, V 41%", "motion": "stretches V–F antisymmetrically"}, {"frequency_cm-1": 501, "symmetry": "Bu (⊥ b)", "relative_intensity": 76, "raman_active": false, "kinetic_energy": "F 56%, V 44%", "motion": "stretches V–F antisymmetrically"}, {"frequency_cm-1": 518, "symmetry": "Au (∥ b)", "relative_intensity": 0, "raman_active": false, "kinetic_energy": "F 54%, V 45%", "motion": "stretches V–F antisymmetrically"}, {"frequency_cm-1": 529, "symmetry": "Ag", "relative_intensity": null, "raman_active": true, "kinetic_energy": "F 100%", "motion": "stretches V–F symmetrically"}, {"frequency_cm-1": 529, "symmetry": "Bu (⊥ b)", "relative_intensity": 40, "raman_active": false, "kinetic_energy": "F 54%, V 44%", "motion": "stretches V–F antisymmetrically"}, {"frequency_cm-1": 531, "symmetry": "Bg", "relative_intensity": null, "raman_active": true, "kinetic_energy": "F 99%", "motion": "stretches V–F symmetrically"}, {"frequency_cm-1": 545, "symmetry": "Au (∥ b)", "relative_intensity": 2, "raman_active": false, "kinetic_energy": "F 53%, V 47%", "motion": "stretches V–F antisymmetrically"}]}, "ground_state": {"method": "r²SCAN+U", "program": "dft", "energy_above_hull_meV_per_atom": 0, "magnetic_order": "ferromagnetic", "kind_of_order_is_decided_in_this_method": false}, "notes_on_the_results": {"notes": ["The Born charges, as means over directions and each element's atoms, are 1.09 for Na, 3.03 for V and −1.05 for F. A line's dipole needn't follow from the mean Born charges, since their principal values run from −1.66 to −0.72 for F.", "The remaining notes are on the crystal's structure and ground state.", "The magnetic order is undecided, since the lowest states are too close to rank with confidence."]}, "run_times": {"this_property": ["r²SCAN+U finite-difference Γ-point phonons with their ground state (20 atoms, 75 k-points, spin-polarised): 5.0 min on 16 vCPUs (AMD EPYC).", "r²SCAN+U single point with Berry-phase polarisation, 31 runs (20 atoms, 120 k-points, spin-polarised): 18 s to 1.8 min each on 16 vCPUs, summing to 31 min.", "HSE06 single point (20 atoms, 24 k-points, spin-polarised): 87 s on 16 vCPUs (AMD EPYC).", "HSE06 DFPT permittivity and Born charges with their ground state (20 atoms, 24 k-points, further k-points of its own for the field's response, spin-polarised): 5.6 min on 32 vCPUs (Intel Xeon).", "Together these used 13 vCPU-hours."]}}